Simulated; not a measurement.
{"step": "SiHCl3* → SiHCl2* + Cl*", "face": "Mo₅Si₃(110)", "about": "Part of a network of reactions for the thermal atomic layer deposition of Mo5Si3 on itself. The slab was cut from the crystal at rev-vdW-DF2's lattice (a = 9.661, c = 4.905 Å), and is 6.8 Å thick, with its lowest 39% of atoms held and Si outermost. In rev-vdW-DF2 it had the lowest surface energy of 18 endings of 3 low-index faces that aren't polar, each in its smallest cell, at chemical potentials midway between those of the film's equilibria with its two neighbouring solids. In rev-vdW-DF2's tests of this slab with Cl, CO and an adatom, a finer k-mesh than the energies' moved an energy of adsorption by up to 0.01 eV (0.7%), a wider cell (where the site was the same) by 0.010 eV (0.5%), and more held layers by 0.11 eV (5.8%), where the percentages are of those energies' mean size.", "method": "Plane-wave PAW DFT in our DFT code. rev-vdW-DF2 made the structures and vibrations, from starts that learned potentials proposed, and r²SCAN+rVV10, optB88-vdW and RPBE are single points on those structures. optB88-vdW is close kin to rev-vdW-DF2, so their agreement shows little, and RPBE has no dispersion, so it binds large fragments too weakly. A star marks what is adsorbed. Each fragment is alone in its cell on a clean face, where a film that grows is crowded and rough. Energies are electronic, with no zero-point energy unless they say so. The slab is Mo30Si24, with its lowest 21 atoms held, in a cell of 1.01 nm² by 25 Å, with a dipole correction. Its k-mesh is 2×2 shifted for structures and 3×3 for energies, which are extrapolated from a Gaussian smearing of 0.2 eV. Each energy had a search for lower electronic states. rev-vdW-DF2's also tested for a magnet, and the other methods have spin only where it found one. Wavenumbers are with the slab held still, so by the reduced mass the stretch of a bond to one of its atoms is too low, by up to about half where that atom is much the lighter. Reactants and products are each at their lowest found, and apart, from runs that aren't among those timed here. For a metal complex that any cycle doses, a whole silane, H2, O2, O3 and N2O, that is only among the forms in which it lands from the gas. Free molecules and solids were relaxed in rev-vdW-DF2 too, in cells and meshes of their own, and each method has one cutoff for them and the slab. Atoms count as bonded within 1.22 times the sum of their covalent radii plus 0.1 Å, and hollows of different stacking aren't told apart.", "search": "The learned potential PET-MAD began 18 scans and 40 guesses with the bonds half made, and refined the lowest, which it also tried at 24 other places. Another learned potential climbed from 32 copies of the lowest tops. DFT tried 3 of the lowest paths, and a lower one may exist. Moves between sites and conformers are taken to be faster than the step. One calculator jumped between all these structures, which is the likely cause of any warning on its trajectory's energy.", "known_errors": ["Against 15 barriers of small molecules on Ru, Rh, Ir and NiAl, derived from measurements (three are those of functionals that match molecular beams, one of them RPBE), the mean absolute error was 0.41 eV (46% of the mean size) in rev-vdW-DF2, 0.50 (55%) in r²SCAN+rVV10, 0.35 (39%) in optB88-vdW and 0.16 (18%) in RPBE. On average rev-vdW-DF2 put the 7 from the gas 0.56 eV (77%) too low, the 5 splittings on the surface 0.29 eV (31%) too low and the 3 recombinations 0.28 eV (22%) too high. In rev-vdW-DF2, 29 differences between them of over 0.2 eV (0.87 on average) were 58% off, and 86% had the right sign. So rev-vdW-DF2 missed our pass mark (0.2 eV and 25%, with differences under 50% off and 85% right in sign). RPBE met it. Trends between faces are barely tested. No measured case had a halogen, a precursor or a large ligand, or was on Mo or a silicide.", "A random 162 steps were searched again on PET-MAD alone, about three times as hard and from another seed. In rev-vdW-DF2 its top was over 0.1 eV lower (about 14% of a typical barrier) in 24, and that much higher in 11. Only 10 of the lower ones were converged saddles that lead to the products, and those were at most 0.5 eV lower.", "As a test of the program alone, VASP made r²SCAN+rVV10 single points on the same structures for 1099 steps of smaller fragments without spin. Its barriers differed from our DFT code's by a mean 0.004 eV (0.6% of their mean size), and by at most 0.03."], "outcome": "The top is a saddle that was converged on DFT's forces, with a negative curvature along its mode. DFT relaxations from its two sides gave the structures before and after it. Those could stop at 0.05 eV/Å, so either may be a shelf and no true minimum.", "top_above_the_reactants_eV": {"rev-vdW-DF2": 0.32, "r²SCAN+rVV10": 0.39, "optB88-vdW": 0.4, "RPBE": 0.69, "range": "0.37 eV, 82% of their mean size (0.08 eV without RPBE)"}, "top_above_the_free_molecule_eV": {"rev-vdW-DF2": -0.06, "r²SCAN+rVV10": -0.01, "optB88-vdW": -0.07, "RPBE": 1.05, "range": "1.12 eV, 376% of their mean size (0.06 eV without RPBE)", "signs": "differ, but only by RPBE's"}, "reaction_energy_eV": {"rev-vdW-DF2": -2.0, "r²SCAN+rVV10": -2.05, "optB88-vdW": -1.91, "RPBE": -1.6, "range": "0.45 eV, 24% of their mean size (0.14 eV without RPBE)", "signs": "agree"}, "rates": {"about": "By transition-state theory, at kT/h over the highest in free energy of the top and the two sides, with no tunnelling, diffusion or count of equivalent paths. Where two fragments meet, a constant is per site, and is to be multiplied by both coverages. The adsorbate's atoms vibrate harmonically on a rigid slab, with imaginary modes and those under 50 cm⁻¹ raised to that, which understates the entropy of what is loosely bound.", "°C": [200, 300, 400], "forward": {"rev-vdW-DF2_zero_point_change_to_the_top_eV": -0.03, "rev-vdW-DF2_prefactor_over_the_top_at_300_°C_per_s": "6.2e+11", "log10_rate_constant_per_s": {"rev-vdW-DF2": [8.6, 9.2, 9.6], "r²SCAN+rVV10": [7.9, 8.6, 9.1], "optB88-vdW": [7.8, 8.5, 9.0], "RPBE": [4.7, 5.9, 6.8], "range": [3.9, 3.3, 2.8], "range_without_RPBE": [0.8, 0.7, 0.6]}}, "backward": {"rev-vdW-DF2_zero_point_change_to_the_top_eV": -0.03, "rev-vdW-DF2_prefactor_over_the_top_at_300_°C_per_s": "7.6e+12", "log10_rate_constant_per_s": {"rev-vdW-DF2": [-11.6, -7.3, -4.2], "r²SCAN+rVV10": [-12.8, -8.3, -5.1], "optB88-vdW": [-11.5, -7.2, -4.2], "RPBE": [-11.2, -7.0, -4.0], "range": [1.6, 1.3, 1.1], "range_without_RPBE": [1.3, 1.1, 0.9]}}, "from_the_gas": {"about": "Of an ideal gas that is trapped at every collision, and then either leaves or takes this step, on 15 sites a nm².", "collisions_per_site_and_s_at_10_Pa": [6900.0, 6300.0, 5800.0], "log10_chance_per_collision": {"rev-vdW-DF2": [-3.6, -3.6, -3.5], "r²SCAN+rVV10": [-4.1, -4.0, -3.9], "optB88-vdW": [-3.5, -3.5, -3.5], "RPBE": [-15.4, -13.3, -11.8], "range": [11.9, 9.8, 8.3], "range_without_RPBE": [0.6, 0.5, 0.4]}}}, "in_rev-vdW-DF2": {"apart": {"SiHCl3*": "H to 1 Mo", "Cl*": "Cl to 2 Mo", "SiHCl2*": "Si to 2 Mo; H to 1 Mo"}, "along_the_path": {"before": {"eV_against_the_top_on_the_structures_mesh": -0.24, "parting_Si2–Cl5_Å": 2.05, "bonded": "no bond to the slab"}, "top": {"eV_against_the_top_on_the_structures_mesh": 0.0, "parting_Si2–Cl5_Å": 2.28, "bonded": "Cl to 2 Mo"}, "after": {"eV_against_the_top_on_the_structures_mesh": -1.24, "parting_Si2–Cl5_Å": 3.75, "bonded": "Si to 2 Mo and 1 Si; H to 1 Mo; Cl to 2 Mo"}}, "at_the_top": {"bonds_to_the_slab_Å": {"Cl5–Mo(s)": [2.57, 2.58]}, "own_bonds_Å": {"Cl1–Si2": 2.06, "Si2–H3": 1.51, "Si2–Cl4": 2.06, "Si2–Cl5": 2.28}, "bader_charge_e": -0.25, "bader_charges_e": {"Cl1": -0.73, "Si2": 2.46, "H3": -0.58, "Cl4": -0.72, "Cl5": -0.67}, "work_function_eV": {"clean": 4.92, "with_it": 4.84}, "d_band_centre_of_the_bonded_atoms_when_clean_eV": -0.32, "largest_move_of_a_slab_atom_Å": 0.12, "wavenumbers_cm-1": "101i 32 52 62 83 144 157 175 226 240 453 539 616 663 1881", "structure_Å": "Cl1 0.00 0.00 2.79; Si2 0.58 1.84 2.08; H3 1.95 1.80 1.45; Cl4 0.73 3.14 3.67; Cl5 -1.37 2.69 1.28; Mo(s) -0.34 3.58 -0.90; Mo(s) -2.19 1.61 -0.92"}}, "notes": ["SiHCl3* is taken as it lands from the gas, with no full bond from its Si to the slab. A form with one may be much lower, and may be the one in which it lands on another face.", "In RPBE the reactant lies above the free molecule at this structure, so that method's rates here mean little."], "run_times": ["a search for a fragment's poses with the learned potential PET-MAD (59 atoms): 674 s on 16 vCPUs (Intel Xeon).", "a search for a step's saddles with the learned potential PET-MAD (59 atoms): 1,452 s on 16 vCPUs (Intel Xeon).", "rev-vdW-DF2 search for a saddle and its ends in our DFT code, with the learned potential PET-MAD choosing the steps, 2 runs (59 atoms): 479 to 600 s each on 16 vCPUs (Intel Xeon).", "rev-vdW-DF2 relaxation of a slab in our DFT code (54 atoms): 20 s on 16 vCPUs (AMD EPYC).", "rev-vdW-DF2 single point on a slab in our DFT code, with a search for lower electronic states, 3 runs (54 to 59 atoms): 17 to 240 s each on 16 vCPUs (AMD EPYC, Intel Xeon).", "r²SCAN+rVV10 single point on a slab in our DFT code, with a search for lower electronic states, 2 runs (54 to 59 atoms): 51 to 113 s each on 16 vCPUs (AMD EPYC).", "optB88-vdW single point on a slab in our DFT code, with a search for lower electronic states, 2 runs (54 to 59 atoms): 41 to 91 s each on 16 vCPUs (Intel Xeon).", "RPBE single point on a slab in our DFT code, with a search for lower electronic states, 2 runs (54 to 59 atoms): 29 to 41 s each on 16 vCPUs (AMD EPYC, Intel Xeon).", "searches for saddles and their ends with a learned potential, and not DFT (59 atoms): 25 s on one shared H100.", "rev-vdW-DF2 force constants of an adsorbate by finite differences in our DFT code (59 atoms): 236 s on 16 vCPUs (AMD EPYC)."]}